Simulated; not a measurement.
{"formula": "Ba2UO4", "space_group": "Pbam", "property": "band gap", "method": {"name": "HSE06, without phonons or spin–orbit coupling", "program": "dft", "known_error": "We have no test on such magnets, and in our tests on four magnetic dioxides of actinides HSE06 missed the measured gap by 0.3 eV on average."}, "notes": ["Whether the gap is direct is judged in the zone of the magnetic cell, which is twice as large as the crystal's primitive cell and folds its bands.", "Spin–orbit coupling, which is left out, splits a partly filled f shell, and may change this gap markedly.", "The remaining notes are on the crystal's structure and ground state.", "The ground state's moments on uranium are the spins alone, without the orbital moments that spin–orbit coupling brings. The real moments on uranium, and their order, may be quite different, or they may vanish.", "r²SCAN+U can choose the wrong magnetic order, or give one to a crystal that really has none."], "caution": "The crystal's structure or ground state is in some doubt; see the notes after the results.", "structure": {"cell": {"a": 6.465, "b": 10.878, "c": 3.713}, "sites": [["Ba", "4g", 0.0598, 0.3228, 0], ["U", "2b", 0, 0, 0.5], ["O", "4g", 0.2122, 0.0465, 0], ["O", "4h", 0.1358, 0.817, 0.5]], "relaxed_in": "r²SCAN+U (U = 1 eV on uranium)", "starting_structure": "a calculated one, made by putting other elements into a structure from the Materials Project or the Crystallography Open Database and relaxing it with the learned potential PET-OMat"}, "values": {"band_gap_eV": 1.71, "gap_type": "indirect", "least_direct_gap_eV": 1.8, "band_gap_with_spin_orbit_eV": null, "sizes_of_the_largest_moments_within_atomic_spheres_μB": {"U": 1.62}}, "ground_state": {"method": "r²SCAN+U", "program": "dft", "energy_above_hull_meV_per_atom": 0, "band_gap_eV": 0.87, "band_gap_with_spin_orbit_eV": 0.74, "magnetic_order": "antiferromagnetic", "kind_of_order_is_decided_in_this_method": false}, "notes_on_the_results": {"notes": ["HSE06 with spin–orbit coupling isn't set up here for magnets. The change that the coupling makes in r²SCAN+U would leave a gap of 1.57 eV, but what it does to this partly filled shell there needn't hold in HSE06.", "The remaining notes are on the crystal's structure and ground state.", "The magnetic order is undecided, since the lowest states are too close to rank with confidence.", "The gap depends on the order: in r²SCAN+U and on the same k-points, another state, with a net moment of 2.0 μB per formula unit, has a gap that is 0.07 eV narrower."]}, "run_times": {"this_property": ["HSE06 single point with band energies, 2 runs (28 atoms, 12 k-points, bands at 4 k-points, spin-polarised): 15 to 21 min each on 16 vCPUs (Intel Xeon).", "PBEsol+U single point, 2 runs (28 atoms, 6 k-points, spin-polarised): 28 s to 1.8 min each on 4 vCPUs (Intel Xeon).", "PBEsol+U search for the lowest filling of the orbitals (28 atoms, 6 k-points, spin-polarised, light settings): 2.7 min on 4 vCPUs (Intel Xeon).", "Together these used 9.8 vCPU-hours."]}}